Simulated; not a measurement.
{"formula": "Y2O3", "space_group": "Ia-3", "property": "point defect", "of": {"defect": "interstitial C"}, "method": {"name": "HSE06 supercell at one k-point, with the atoms relaxed from where r²SCAN left them after a search in PBEsol, and corrected for its size, with r²SCAN's changes of energy in a larger supercell of 160 atoms", "program": "VASP 6.6.1, with our DFT code for the band gap and the permittivities, and pydefect 0.10.1 for the correction", "known_error": "This sort of defect wasn't checked systematically, but donors' levels deeper than 0.1 eV were 0.3 eV from measured ones on average, and anion vacancies' 0.5 eV; those tests had no larger supercell and no relaxation in the hybrid. This method failed a later check on impurities of many sorts, though it would have passed without the cases in Ge. It missed 11 of 52 measured levels, and we allowed at most a fifth. With each missed one put at a band edge, it was off by 17% of the gap on average, and a guess of mid-gap by 24%. That leaves out 54 more, which it hadn't settled or hadn't been run for. Of the 33 in hosts other than Ge it missed 2, and was off by 9%, against that guess's 24%."}, "notes": ["Each charge's spin was chosen at a k-point that splits degenerate levels, and in PBEsol unless another came close there, so a higher one may be the true one. Only its likeliest places were calculated, so a lower one may have been missed. Only the nearest neighbours are listed, so longer bonds may be left out.", "The remaining notes are on the crystal's structure and ground state.", "The gap in r²SCAN is typically 20 to 30% too narrow, by our tests."], "caution": "Some of these results are doubtful; see the notes after them.", "structure": {"cell": {"a": 10.61}, "sites": [["Y", "8a", 0, 0, 0], ["Y", "24d", 0.2826, 0, 0.25], ["O", "48e", 0.0983, 0.1408, 0.6299]], "relaxed_in": "r²SCAN", "starting_structure": "a measured one from the Crystallography Open Database"}, "values": {"host_band_gap_eV": 5.65, "stable_charges": [4, 2, 1, 0, -1, -2], "transition_levels": [{"charges": "+4/+2", "above_valence_band_eV": 2.43, "below_conduction_band_eV": 3.22}, {"charges": "+2/+1", "above_valence_band_eV": 3.18, "below_conduction_band_eV": 2.47}, {"charges": "+1/0", "above_valence_band_eV": 3.7, "below_conduction_band_eV": 1.96}, {"charges": "0/-1", "above_valence_band_eV": 3.73, "below_conduction_band_eV": 1.92}, {"charges": "-1/-2", "above_valence_band_eV": 4.57, "below_conduction_band_eV": 1.08}]}, "ground_state": {"method": "r²SCAN", "program": "our DFT code", "energy_above_hull_meV_per_atom": 0, "magnetic_order": "none"}, "notes_on_the_results": {"notes": ["Charges from +4 to −2 were calculated, in a supercell of 80 atoms whose images lie 10.6 Å apart. There, at one mean-value k-point, away from Γ, VASP relaxed 33 defect structures with PBEsol, and then, with r²SCAN, the best at each charge that the defect held. A relaxation stops, often at its first step in the second functional, once it is predicted to gain under 4 meV more in the first or 8 meV in the second, and that gain is counted. One that runs out of steps may have up to 50 meV left. The size correction (after Kumagai and Oba) uses a static permittivity of 12.8.", "VASP then relaxed the perfect cell and eight of the defect's structures in HSE06, on the same lattice. The perfect cell's atoms moved by up to 0.01 Å, which gained 0.01 eV, and the defect's structures were given the same moves beforehand. The valence-band top is the perfect cell's highest level, moved by r²SCAN's step from its k-point to the true top, and the gap of 5.7 eV is HSE06's by our DFT code.", "With r²SCAN, VASP also relaxed the states that are stable or nearly so in a larger supercell, of 160 atoms whose images lie 15.0 Å apart, and corrected them likewise. That changed their energies by +0.02 eV at +4, +0.11 eV at +3, +0.06 eV at +2, 0.00 eV at +1, −0.02 eV at 0, −0.02 eV at −1 and −0.02 eV at −2. HSE06 wasn't run in that cell, and its energies at those charges are given the same changes.", "As the Fermi level rises through the gap, the defect's charge goes from +4 to +2, then +1, then 0, then −1, then −2. (+4/+2) lies 2.43 eV above the valence-band top and 3.22 eV below the conduction-band bottom. It takes more than one electron at once (negative U), and there the charge +3 lies 0.40 eV higher. (+2/+1) lies 3.18 eV above the valence-band top and 2.47 eV below the conduction-band bottom. (+1/0) lies 3.70 eV above the valence-band top and 1.96 eV below the conduction-band bottom. (0/−1) lies 3.73 eV above the valence-band top and 1.92 eV below the conduction-band bottom. (−1/−2) lies 4.57 eV above the valence-band top and 1.08 eV below the conduction-band bottom.", "Counting from the valence-band top, the study from r²SCAN's energies, in the same gap, has (+4/+3) at 2.05 eV; (+3/+2) unsettled at 2.48 eV; (+2/+1) at 3.00 eV; (+1/0) at 3.55 eV; (0/−1) at 3.72 eV; (−1/−2) at 4.57 eV. That study's energy at a charge of +3 isn't plain r²SCAN's, whose self-interaction tends to spread a carrier. The trapped electron's energy is taken from its orbital, as calculated in the same structure without that carrier. Not all of that study's levels are settled.", "At a charge of +2, it has 2 O at 1.32 Å. At a charge of +1, with one unpaired electron and 53% of the atoms' spin on one C, it has 2 O at 1.42 Å. At a charge of 0, with two unpaired electrons and 49% of the atoms' spin on one C, it has 1 O at 1.30 Å, and one O atom has moved 1.1 Å away from it. At a charge of +4, it has 3 O at 1.29 Å, and one O atom has moved 1.0 Å towards it. At a charge of −1, with one unpaired electron and 48% of the atoms' spin on one C, it has 1 O at 1.37 Å, and one O atom has moved 1.2 Å away from it.", "The defect's own relaxation in HSE06 gained 0.03 eV at +4, 0.03 eV at +3, 0.01 eV at +2, 0.01 eV at +1, 0.01 eV at 0, 0.01 eV at −1 and 0.01 eV at −2. With self-interaction taken out, the study in r²SCAN traps an electron 3.60 eV from the conduction-band bottom, at a charge of +3. Methods can differ by half an eV or more on such a carrier, even on one structure.", "The following capture's numbers are only for information, and aren't settled, since one of its two states isn't counted as stable. At a charge of +3 the defect can capture a hole from the valence-band top, which frees 2.83 eV. The atoms then move, by 2.6 amu^½ Å in mass-weighted distance, and give 2.23 eV to phonons, so the emission peaks at 0.60 eV. Of that relaxation, 0.28 eV is the correction for the cell's size, mostly for the ions' polarisation beyond it. The motion and its forces are only those within the cell. By the forces that set off that motion, the phonons' mean energy is 91 meV, and so the Huang–Rhys factor is 24. That makes the band 1.06 eV wide at half its height in the cold, and 1.09 eV at 300 K. The two states' parabolas cross 0.04 eV up, which is the classical barrier to capture without light. Any error in HSE06's gap passes into these energies. This capture is at the level (+4/+3), 2.83 eV above the valence-band top and 2.83 eV below the conduction-band bottom. That isn't among the levels above, since the state at a charge of +3 misses being stable by 0.40 eV where it comes nearest. In that state, with one unpaired electron and 51% of the atoms' spin on one C, it has 3 O at 1.37 Å, and one O atom has moved 1.0 Å towards it.", "The charge 0 is stable by only 0.01 eV, which is within this method's error, so it may not be stable at all. HSE06 often makes so wide a gap too narrow, by a few tenths of an eV or, in the widest, by over 2 eV, so levels may lie further from one edge or both than is given, and one just inside the true gap may be missed.", "This defect has no settled list of stable charges in r²SCAN, so the functionals aren't compared on those, or on whether it has donor or acceptor levels. Of the levels that can be compared, (+2/+1) differs most: r²SCAN and HSE06 put it 53% and 56% of the way up their gaps, and differ by 3% of the gap. Levels that aren't settled in r²SCAN are left out of this comparison, and the functionals may differ more on those. These results aren't independent: the hybrid starts from r²SCAN's structures and spins and tries no other charge, and r²SCAN takes HSE06's band edges. The defect wasn't calculated in DD-RSH-CAM.", "Across a series of dopants between the atoms in this crystal, r²SCAN and HSE06 agree on the trend of the levels that both give as values. Among 8 dopants, 32 pairs of those levels have the same charges and lie at least 5% of the gap apart in some functional, and both put 32 of these pairs in the same order. That leaves out any level that one of them doesn't settle, on which they may agree less. On whether a dopant can turn positive, negative, both or neither anywhere in the gap, they agree for 6 of the 7 whose stable charges both give. DD-RSH-CAM has too few of those levels to be compared.", "The remaining notes are on the crystal's structure and ground state.", "Only estimates put some other structures of this formula higher, so one may still be lower. They rest partly on a stored DFT result in ABINIT's r²SCAN, shifted by a fit to the scale of our DFT code's r²SCAN, and partly on structures that a learned potential relaxed, and DFT didn't."]}, "run_times": {"this_property": ["Our DFT code, r²SCAN single point (40 atoms, 3×3×3 k-mesh): 11 s on 4 vCPUs (Intel Xeon 6975P-C).", "Our DFT code, HSE06 single point with band energies (40 atoms, 2×2×2 k-mesh, bands at 2 k-points): 1.7 min on 16 vCPUs (AMD EPYC).", "Our DFT code, r²SCAN single point with band energies (40 atoms, 32 k-points, bands at 4 k-points): 79 s on 4 vCPUs (AMD EPYC 7R43).", "Our DFT code, r²SCAN DFPT Γ-point phonons, permittivity and Born charges with their ground state (40 atoms, 3×3×3 k-mesh, further k-points of its own for the field's response): 6 s on one H100 GPU.", "pydefect, finite-size charge corrections, 52 runs: 2 to 4 s each on 4 vCPUs, summing to 2.0 min.", "Its runs, timed or not, include those on the perfect crystal, and the semilocal search for the defect's structures."]}}